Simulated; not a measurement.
{"formula": "La3Pd8Ga3", "space_group": "C2/m", "property": "optical response and colour of a metal", "method": {"name": "r²SCAN", "program": "dft", "known_error": "In our tests on 21 metals, its reflectance near 633 nm missed the measured one by 4 percentage points in the median, but by 19 to 28 in copper, TiN and AuAl₂, and in an earlier test by 38 in VN."}, "notes": ["The spectrum is that of independent particles, without local fields or spin–orbit coupling. The free electrons' damping isn't calculated, but taken as 0.1 eV. The transitions between bands are smeared by 0.1 eV, and their lifetimes, which would smooth peaks and dips, are left out.", "A reflectance is a flat surface's at normal incidence, and the colour is that of its mirror reflection in daylight. They and ε are means over polarisations. The film is free-standing and has that mean ε, and the sunlight is AM1.5G. The sphere is far smaller than the wavelength, and a value for a range is a mean over photon energy.", "r²SCAN misplaces the f levels of La, so the transitions from or to them are unreliable.", "The lowest plasmon is taken as the first energy at which ε₁ rises through zero with an ε₂ under 2, or under 5 if that zero is sharp. The strongest peak of energy loss can lie far higher. Over 8 eV ε₁ often grazes zero, so the plasmon can be many eV wide, and another zero could have counted. Its energy hasn't been tested against measurement."], "structure": {"cell": {"a": 15.978, "b": 4.417, "c": 9.115, "beta": 123.15}, "sites": [["La", "2a", 0, 0, 0], ["La", "4i", 0.2947, 0, 0.326], ["Pd", "4i", 0.1177, 0, 0.3967], ["Pd", "4i", 0.1275, 0, 0.8355], ["Pd", "4i", 0.3488, 0, 0.7437], ["Pd", "4i", 0.4955, 0, 0.3254], ["Ga", "2c", 0, 0, 0.5], ["Ga", "4i", 0.3269, 0, 0.9982]], "relaxed_in": "r²SCAN", "starting_structure": "a calculated one from the Alexandria database"}, "values": {"unscreened_plasma_energy_of_free_electrons_eV": 3.15, "least_unscreened_plasma_energy_over_polarisations_eV": 2.66, "polarisation_of_plasmon_and_onset": "in the direction in which the crystal conducts best", "lowest_plasmon_eV": 10.83, "interband_onset_eV": null, "reflectance_percent": {"450 nm": 48, "550 nm": 50, "633 nm": 55, "650 nm": 56}, "permittivity_at_633_nm": {"ε1": -3.7, "ε2": 16}, "interband_ε2": {"0.5 eV": 79, "0.75 eV": 55, "1 eV": 44, "1.25 eV": 31, "1.5 eV": 22, "2 eV": 16, "3 eV": 14, "5 eV": 6.8}, "plasmonic_quality_−ε1/ε2_at_633_nm": 0.23, "colour_CIELAB": {"L*": 76, "a*": 3, "b*": 3, "C*": 4}, "sunlight_absorbed_by_an_opaque_piece_percent": 40, "daylight_through_a_10_nm_film_percent": 30, "width_of_hyperbolic_range_eV": 0.0, "absorption_of_a_small_sphere_in_water_um2_per_um3": {"400 to 700 nm": 18, "700 to 1350 nm": 5.4}, "mean_interband_ε2_from_800_to_2500_nm": 44}, "ground_state": {"method": "r²SCAN", "program": "dft", "energy_above_hull_meV_per_atom": 17, "magnetic_order": "none"}, "notes_on_the_results": {"notes": ["The free electrons' plasma energy is 3.15 eV (3.8 along b, 2.9 at 9° from a and 2.7 nearly perpendicular to the ab plane). The plasmon is given for light polarised in the direction in which the crystal conducts best. With the transitions between bands, the lowest plasmon lies at 10.83 eV, where that polarisation's ε₁ rises through zero and ε₂, with the free electrons' part, is 1.7.", "For light polarised in the direction in which the crystal conducts best, the ε₂ of the transitions between bands is already over 1 at 0.3 eV, the lowest energy that is looked at, so no onset is given. A clear window, in which it stays under 1 just above the plasmon, is looked for only where the plasmon lies under 5 eV.", "At 633 nm, depending on the polarisation, the reflectance runs from 50 to 58%, a contrast of 8 points.", "The absorption of a small sphere of it in water has no strong, clear peak between 0.5 and 5 eV, but rises to 74 μm² per μm³ by 5 eV. The sphere's plasmon needs ε₁ near −3.5 and a small ε₂.", "From 2.08 eV to 3.24 eV, ε₁ is negative for one polarisation and positive for another, and that is the widest of several such stretches. But to count as hyperbolic it has to be larger in size than ε₂ in both, and no such range is 0.05 eV wide. Within that stretch it comes nearest at 2.83 eV, where ε is −3.4 + 14i along b and 3.6 + 14i at 15° from c."]}, "run_times": {"this_property": ["r²SCAN single point with independent-particle optics (14 atoms, 240 k-points, 264 bands, k·p interpolation between the k-points): 3.6 min on 16 vCPUs (Intel Xeon)."]}}